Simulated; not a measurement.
{"formula": "B2F4", "space_group": "P2_1/c", "property": "Bader charges", "method": {"name": "r²SCAN+rVV10, with Bader's analysis of the density", "program": "our DFT code", "known_error": "In our tests on over 100 crystals, our DFT code's and VASP's mean charges of an element differed by 0.01 e in the median, and by about 0.3 e at most, in perchlorates, where our DFT code's match a calculation with all the electrons."}, "notes": ["A Bader charge is not an oxidation state: in a salt it's usually smaller, and in an alloy it also counts how the atoms share the space.", "Our own script averages the atoms' charges, and gives any maximum of the density on a bond between two like atoms of a non-metal or metalloid to those atoms.", "The remaining notes are on the crystal's structure and ground state.", "In a crystal of molecules, the gap in r²SCAN+rVV10 was typically 35 to 45% narrower than by G₀W₀ in our tests."], "caution": "The crystal's structure or ground state is in some doubt; see the notes after the results.", "values": {"mean_charges_e": {"B": 1.68, "F": -0.84}, "mean_basin_volumes_Å3": {"B": 5.2, "F": 15.2}}, "structure": {"cell": {"a": 4.538, "b": 5.493, "c": 6.409, "beta": 116.88}, "sites": [["B", "4e", 0.147, 0.0321, 0.1399], ["F", "4e", 0.1056, -0.0302, 0.3246], ["F", "4e", 0.425, 0.1448, 0.1811]], "relaxed_in": "r²SCAN+rVV10", "starting_structure": "a measured one from the Crystallography Open Database"}, "ground_state": {"method": "r²SCAN+rVV10", "program": "our DFT code", "energy_above_hull_meV_per_atom": 137, "magnetic_order": "none"}, "notes_on_the_results": {"notes": ["The remaining notes are on the crystal's structure and ground state.", "The crystal's relaxation moved far from the starting structure.", "Its volume ends 16% smaller and its cell's b ends 16% shorter than in the measured structure from which it began. The calculation leaves out thermal and zero-point expansion."]}, "run_times": {"this_property": ["Our DFT code, r²SCAN+rVV10 single point with Bader charges (12 atoms, 280 k-points): 10 s on 16 vCPUs (Intel Xeon)."]}}